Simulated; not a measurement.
{"subject": "A step of wet etching: the Si–O bond of Si(CH₃)₂(OH)–OSiH₃, attacked in water by F⁻ with NH₄⁺, with 3 further water molecules", "context": "The cluster is a free molecule that stands for one site of a low-k organosilicate, with no lattice to hold it. The etchant is met in ammonium fluoride. Clusters and etchants are crossed systematically, so this needn't be a workable etch, and one step's rate isn't a film's etch rate.", "cluster_smiles": "C[Si:1](C)(O)[O:2][SiH3]", "etchant_smiles": "[F-:3].[NH4+]", "numbered_atoms": "1 is the centre, 2 leaves it, and 3 or an atom like it attacks. Protons on N, O, S and halogens are free to move, so the names are of the starting forms.", "total_charge": 0, "method": {"search": "A learned potential (OrbMol-v2), with a correction for the solvent that we fitted to DFT, searched at random for the complexes, intermediates and saddles, with protons passing directly or by way of the other molecules. It kept only paths on which the named etchant breaks the named bond, though a water may bind the centre too, and which leave the cluster's other bonds whole. So an attack by another of the molecules, on another bond or on a capping group may be faster. Most of that search ran on a quicker network that we taught to copy the potential, which then refined the lowest. All structures are closed shells, so no path by way of radicals, or of the solid's own electrons and holes, was searched.", "structures_and_vibrations": "B3LYP-D4 in PySCF, in a C-PCM continuum of water with SMD's radii (but at least 2 Å for metals), then converged the lowest candidates, followed each saddle downhill to both its ends by relaxations in short steps, and gave the vibrations, by differences of its forces. Its basis is def2-SVP on H to F, and def2-TZVP on heavier atoms without the main groups' f functions, with diffuse functions on N, chalcogens and halogens. Every structure, vibration and energy here is from DFT or beyond. ", "energies": "Final energies are single points by PySCF, in the def2-TZVPD basis with density fitting, in SMD's continuum of water at 25 °C, with SMD18's radii for Br and I and at least 2 Å for each metal. Elements past Kr have def2's scalar-relativistic core potentials, and there is no other relativity, no spin–orbit coupling and no counterpoise correction. The second continuum is C-PCM, with 1.2 times the van der Waals radii (1.32 Å for H, and at least 2.4 Å for metals) and no surface tensions. The values in a vacuum are on the same structures. There most ions with two or more negative charges don't bind their last electrons, which only the basis holds in. CCSD(T) is a composite estimate of its basis limit in a vacuum, with ωB97M-V's solvation energy added: Hartree–Fock in quadruple zeta, MP2's correlation extrapolated from triple and quadruple zeta (both by PySCF), and Psi4's DLPNO-CCSD(T) less its local MP2 in triple zeta, with its normal cut-offs, but for a tight one on pairs and looser ones on triples. The bases are jun-cc-pV(n+d)Z for H, B to F and Al to Cl, cc-pwCVnZ for the d block, and aug-cc-pwCVnZ less its highest diffuse shell for the heavier p block, with core potentials from Cu on. The d block's outer cores and the heavier p block's d shells are correlated, and other cores are frozen. On 14 small reactions of ours, the local approximation was 0.014 eV (0.6% of their mean size) from canonical CCSD(T) on average, and at most 0.04 eV (3%), and bound every complex a little too weakly.", "charges_and_bond_orders": "Charges, Wiberg's bond orders (both in intrinsic atomic orbitals) and frontier levels are ωB97M-V's in SMD. Atoms are numbered by their lines in that point's own structure, and angles are in degrees.", "free_energies": "A free energy adds to each method's energy the zero-point and thermal terms of a rigid rotor and harmonic oscillator, with Grimme's free-rotor entropy for soft modes, at 1 mol/L. Each state is the lowest arrangement that was found for it, with no symmetry number or entropy of conformers, so values are for one bond. Changes of conformer and of hydrogen bonds, the moves of protons away from an intermediate's centre or within the reactants' and products' complexes, and a metal's uptake of water are all taken to be fast.", "barriers_and_rates": "The barrier is the largest rise in free energy along the path, from the separate reactants, their complex, or any intermediate that is reached before that rise's top. B3LYP-D4, with estimated thermal terms, judges which minima off the path are so reached. But where such a minimum seemed deep enough to raise the barrier, and its way in lay within about 30 kJ/mol of that top, ωB97M-V at 25 °C settles it for all methods. Every method's barrier is along the path that is lowest by ωB97M-V, which needn't be its own lowest. Rates are Eyring's, with no tunnelling or recrossing. The continuum is that of pure water at 25 °C at every temperature, which is a rough stand-in for a hot or concentrated bath, and its own entropy is counted in the energy. Bringing molecules together costs a gas's entropy here, so a barrier from the separate reactants probably grows too fast with temperature, by roughly 15 kJ/mol in 100 K, and these rates give no reliable activation energy."}, "known_errors": "These calculations missed their check against measurements, in every method. On 31 measured rates of molecules in water, ωB97M-V's barriers are 13 kJ/mol (17%) off on average, which is over a hundredfold in rate. It orders 49 of 53 clearly different pairs of molecules' rates rightly, but its differences are about as far off as the measured ones are large. Against 19 etch rates of Si, Ge and their compounds, each taken as one site's barrier, it's 27 kJ/mol (30%) off, and orders only 16 of 21 clear pairs rightly, so it doesn't predict selectivities. Its 22 activation energies are 30 kJ/mol (51%) too low on average. No molecule tested an oxidation, fluoride's attack on Si, or any bond of Si or Ge but Si–O, and nothing tested HfO₂, ZrO₂, a low-k film or any III–V compound but AlN. For Si–O bonds, ωB97M-V's barriers are 13 kJ/mol (19%) too high on average for four methylsiloxanes with H₃O⁺ and OH⁻, but 30 (30%) too low against six etch rates of silica. In our own tests, three new searches in place of the one, with an earlier and less thorough way of following them up, moved 102 barriers by 4 kJ/mol (6%) on average, 13 of them by over 10, and by at most 26. Converging and vibrating the structures again in a triple-zeta basis on every atom moved 21 smaller cases' barriers by 1.2 kJ/mol (1.4%) on average, and by at most 4. The forces leave out the grid's response. Adding it, on a finer grid, moved 34 structures' free energies by 0.3 kJ/mol on average (0.4% of a typical barrier), and by at most 3.", "separate_reactants": {"about": "The zero of every level is the cluster alone at 1 mol/L, and the etchant together with its waters at 1 mol/L, each in the continuum. That leaves out the coming together of F⁻ and NH₄⁺ from a dilute bath, whose free energy is −6 kJ/mol by ωB97M-V at 1 mol/L, from three waters round each. The etchant's waters are arranged as in a further search, for forms with fewer hydrogen bonds, whose softer vibrations lower the free energy. ", "cluster": {"centre": "Si2", "centre's_charge": 1.73, "centre's_neighbours": [{"atoms": "Si2–O5", "group": "O(Si), which leaves", "length_ang": 1.656, "bond_order": 0.71, "charge": -1.01, "hydrogen_bonds_accepted": 0}, {"atoms": "Si2–C1", "group": "CH₃", "length_ang": 1.851, "bond_order": 0.82, "charge": -0.93, "angle_from_the_leaving_atom": 110}, {"atoms": "Si2–C3", "group": "CH₃", "length_ang": 1.852, "bond_order": 0.81, "charge": -0.93, "angle_from_the_leaving_atom": 107}, {"atoms": "Si2–O4", "group": "OH", "length_ang": 1.665, "bond_order": 0.75, "charge": -0.91, "hydrogen_bonds_accepted": 0, "angle_from_the_leaving_atom": 109}], "highest_filled_eV": -10.404, "lowest_empty_eV": 0.868}, "etchant_with_its_waters": {"molecules": "F⁻ + NH₄⁺ + 3 H₂O", "highest_filled_eV": -11.274, "imaginary_modes_counted_as_real_per_cm": ["50i", "33i", "23i", "15i"]}}, "mechanism": "associative: the centre takes a new group, and the bond breaks afterwards", "lowest_path_found": [{"point": "the reactants' complex", "molecules": "Si₂C₂H₁₀O₂ + F⁻ + NH₄⁺ + 3 H₂O", "free_energy_at_25_C_kJ_per_mol": {"ωB97M-V": 32.8, "PBE0-D3(BJ)": 25.1, "r²SCAN-D4": 26.4, "LC-ωPBE-D3(BJ)": 35.1, "ωB97M-V in C-PCM": 27.5}, "energy_without_thermal_terms_by_ωB97M-V_kJ_per_mol": -49.4, "centre": "Si2", "centre's_charge": 1.7, "centre's_neighbours": [{"atoms": "Si2–O5", "group": "O(Si), which leaves", "length_ang": 1.674, "bond_order": 0.68, "charge": -1.0, "hydrogen_bonds_accepted": 1}, {"atoms": "Si2–C1", "group": "CH₃", "length_ang": 1.852, "bond_order": 0.83, "charge": -0.92, "angle_from_the_leaving_atom": 109}, {"atoms": "Si2–C3", "group": "CH₃", "length_ang": 1.852, "bond_order": 0.82, "charge": -0.92, "angle_from_the_leaving_atom": 107}, {"atoms": "Si2–O4", "group": "OH", "length_ang": 1.653, "bond_order": 0.77, "charge": -0.91, "hydrogen_bonds_accepted": 1, "angle_from_the_leaving_atom": 108}]}, {"point": "saddle 1", "what": "Between the two ends of its descents, Si2–F7 forms.", "unstable_mode_per_cm": "136i", "that_mode_mostly_changes": ["Si2–F7"], "free_energy_at_25_C_kJ_per_mol": {"ωB97M-V": 75.5, "PBE0-D3(BJ)": 78.2, "r²SCAN-D4": 73.5, "LC-ωPBE-D3(BJ)": 83.4, "ωB97M-V in C-PCM": 68.6}, "energy_without_thermal_terms_by_ωB97M-V_kJ_per_mol": -7.7, "centre": "Si2", "centre's_charge": 1.68, "centre's_neighbours": [{"atoms": "Si2–O5", "group": "O(Si), which leaves", "length_ang": 1.734, "bond_order": 0.59, "charge": -1.01, "hydrogen_bonds_accepted": 1}, {"atoms": "Si2–C1", "group": "CH₃", "length_ang": 1.867, "bond_order": 0.81, "charge": -0.91, "angle_from_the_leaving_atom": 99}, {"atoms": "Si2–C3", "group": "CH₃", "length_ang": 1.867, "bond_order": 0.81, "charge": -0.9, "angle_from_the_leaving_atom": 102}, {"atoms": "Si2–O4", "group": "OH", "length_ang": 1.692, "bond_order": 0.7, "charge": -0.88, "hydrogen_bonds_accepted": 1, "angle_from_the_leaving_atom": 94}, {"atoms": "Si2–F7", "group": "F", "length_ang": 2.233, "bond_order": 0.2, "charge": -0.71, "hydrogen_bonds_accepted": 1, "angle_from_the_leaving_atom": 171}]}, {"point": "intermediate 1", "what": "an adduct", "molecules": "Si₂C₂H₁₀O₂F⁻ + NH₄⁺ + 3 H₂O", "free_energy_at_25_C_kJ_per_mol": {"ωB97M-V": 68.4, "PBE0-D3(BJ)": 71.3, "r²SCAN-D4": 66.4, "LC-ωPBE-D3(BJ)": 76.9, "ωB97M-V in C-PCM": 61.3}, "energy_without_thermal_terms_by_ωB97M-V_kJ_per_mol": -16.4, "centre": "Si2", "centre's_charge": 1.68, "centre's_neighbours": [{"atoms": "Si2–O5", "group": "O(Si), which leaves", "length_ang": 1.795, "bond_order": 0.51, "charge": -1.02, "hydrogen_bonds_accepted": 1}, {"atoms": "Si2–C1", "group": "CH₃", "length_ang": 1.879, "bond_order": 0.79, "charge": -0.91, "angle_from_the_leaving_atom": 94}, {"atoms": "Si2–C3", "group": "CH₃", "length_ang": 1.878, "bond_order": 0.8, "charge": -0.91, "angle_from_the_leaving_atom": 96}, {"atoms": "Si2–O4", "group": "OH", "length_ang": 1.711, "bond_order": 0.68, "charge": -0.87, "hydrogen_bonds_accepted": 1, "angle_from_the_leaving_atom": 89}, {"atoms": "Si2–F7", "group": "F", "length_ang": 1.913, "bond_order": 0.35, "charge": -0.66, "hydrogen_bonds_accepted": 1, "angle_from_the_leaving_atom": 173}]}, {"point": "saddle 2", "what": "Between the two ends of its descents, Si2–O5 breaks.", "unstable_mode_per_cm": "122i", "that_mode_mostly_changes": ["Si2–O5"], "free_energy_at_25_C_kJ_per_mol": {"ωB97M-V": 85.3, "PBE0-D3(BJ)": 85.1, "r²SCAN-D4": 82.2, "LC-ωPBE-D3(BJ)": 94.3, "ωB97M-V in C-PCM": 76.7}, "energy_without_thermal_terms_by_ωB97M-V_kJ_per_mol": 0.7, "centre": "Si2", "centre's_charge": 1.72, "centre's_neighbours": [{"atoms": "Si2–O5", "group": "O(Si), which leaves", "length_ang": 2.268, "bond_order": 0.23, "charge": -1.03, "hydrogen_bonds_accepted": 2}, {"atoms": "Si2–C1", "group": "CH₃", "length_ang": 1.868, "bond_order": 0.81, "charge": -0.91, "angle_from_the_leaving_atom": 85}, {"atoms": "Si2–C3", "group": "CH₃", "length_ang": 1.87, "bond_order": 0.81, "charge": -0.9, "angle_from_the_leaving_atom": 84}, {"atoms": "Si2–O4", "group": "OH", "length_ang": 1.68, "bond_order": 0.72, "charge": -0.88, "hydrogen_bonds_accepted": 1, "angle_from_the_leaving_atom": 84}, {"atoms": "Si2–F7", "group": "F", "length_ang": 1.702, "bond_order": 0.52, "charge": -0.65, "hydrogen_bonds_accepted": 0, "angle_from_the_leaving_atom": 176}]}, {"point": "the products' complex", "molecules": "SiC₂H₇OF + SiH₃O⁻ + NH₄⁺ + 3 H₂O", "free_energy_at_25_C_kJ_per_mol": {"ωB97M-V": 49.1, "PBE0-D3(BJ)": 38.3, "r²SCAN-D4": 35.3, "LC-ωPBE-D3(BJ)": 53.5, "ωB97M-V in C-PCM": 40.5}, "energy_without_thermal_terms_by_ωB97M-V_kJ_per_mol": -27.9, "centre": "Si2", "centre's_charge": 1.78, "centre's_neighbours": [{"atoms": "Si2–O5", "group": "O(Si), which leaves", "length_ang": 3.642, "bond_order": 0, "charge": -1.03, "hydrogen_bonds_accepted": 3}, {"atoms": "Si2–C1", "group": "CH₃", "length_ang": 1.851, "bond_order": 0.81, "charge": -0.94}, {"atoms": "Si2–C3", "group": "CH₃", "length_ang": 1.848, "bond_order": 0.82, "charge": -0.93}, {"atoms": "Si2–O4", "group": "OH", "length_ang": 1.636, "bond_order": 0.8, "charge": -0.92, "hydrogen_bonds_accepted": 1}, {"atoms": "Si2–F7", "group": "F", "length_ang": 1.646, "bond_order": 0.6, "charge": -0.6, "hydrogen_bonds_accepted": 0}], "imaginary_modes_counted_as_real_per_cm": ["22i"]}], "barrier": {"at_25_C_kJ_per_mol": {"ωB97M-V": 85.3, "PBE0-D3(BJ)": 85.1, "r²SCAN-D4": 82.2, "LC-ωPBE-D3(BJ)": 94.3, "ωB97M-V in C-PCM": 76.7}, "range_over_the_methods_kJ_per_mol": 17.6, "that_range_as_percent_of_ωB97M-V's_barrier": 21, "by_ωB97M-V_it_runs": "from the separate reactants to saddle 2", "its_parts_by_ωB97M-V_kJ_per_mol": {"energy_in_a_vacuum": -97.6, "the_continuum": 98.3, "zero_point_energy": 16.8, "thermal_enthalpy": -7.9, "minus_T_times_entropy": 75.7}, "the_same_rise_by_the_structures'_B3LYP-D4_kJ_per_mol": 95.8}, "rates": [{"celsius": 25, "barrier_by_ωB97M-V_kJ_per_mol": 85.3, "log10_of_the_rate_per_second_with_1_mol_per_L_of_etchant_with_its_parts_together": {"ωB97M-V": -2.1, "PBE0-D3(BJ)": -2.1, "r²SCAN-D4": -1.6, "LC-ωPBE-D3(BJ)": -3.7, "ωB97M-V in C-PCM": -0.6}}, {"celsius": 80, "barrier_by_ωB97M-V_kJ_per_mol": 98.1, "log10_of_the_rate_per_second_with_1_mol_per_L_of_etchant_with_its_parts_together": {"ωB97M-V": -1.6, "PBE0-D3(BJ)": -1.6, "r²SCAN-D4": -1.2, "LC-ωPBE-D3(BJ)": -3.0, "ωB97M-V in C-PCM": -0.4}}], "net_reaction": {"about": "That bond's reaction with the neutral reagent, between separate molecules in the continuum with no explicit water, each at 1 mol/L but for water, which is pure. Against eight measured equilibria, ωB97M-V's net reactions are 28 kJ/mol (109%) too favourable for the four in which HF replaces a borate's OH, and 6 (47%) off on average for the rest. Against the NBS tables (Wagman et al., J. Phys. Chem. Ref. Data 11, Suppl. 2, 1982), ωB97M-V in SMD hydrates a lone HF 14 kJ/mol (43%) too weakly, and a water 4 kJ/mol (16%) too strongly, which by itself makes the side with HF too high.", "smiles": "C[Si](C)(O)O[SiH3] + F >> C[Si](C)(O)F + O[SiH3]", "free_energy_at_25_C_kJ_per_mol": {"ωB97M-V": -35.9, "PBE0-D3(BJ)": -33.6, "r²SCAN-D4": -38.2, "LC-ωPBE-D3(BJ)": -32.8, "CCSD(T)": -33.4, "ωB97M-V in C-PCM": -32.7}, "energy_without_thermal_terms_by_ωB97M-V_kJ_per_mol": -30.5}, "starts_in_the_search": 11337, "series": ["Si–OSiH₃, with OH or CH₃ on the centre, in which what changes is the number of CH₃ groups on the centre", "Si(CH₃)₂(OH)–OSiH₃ with each etchant"], "structures_ang": {"the separate cluster": ["C 1.816 -0.367 -0.385", "Si -0.008 -0.113 -0.574", "C -0.929 -1.588 -1.212", "O -0.174 1.186 -1.602", "O -0.674 0.280 0.891", "Si -0.570 1.307 2.169", "H 2.277 -0.633 -1.350", "H 2.020 -1.183 0.328", "H 2.305 0.546 -0.009", "H -0.834 -2.437 -0.515", "H -0.529 -1.900 -2.190", "H -2.001 -1.363 -1.333", "H -1.065 1.419 -1.903", "H 0.836 1.416 2.635", "H -1.414 0.773 3.263", "H -1.056 2.657 1.786"], "the reactants' complex": ["C 3.017 1.039 0.690", "Si 1.208 1.328 0.418", "C 0.703 3.109 0.382", "O 0.398 0.498 1.596", "O 0.764 0.677 -1.059", "Si 1.247 -0.501 -2.108", "F -2.141 0.552 1.492", "N -2.133 -2.068 1.036", "O 0.690 -2.251 1.607", "O -2.642 -1.726 -1.777", "O -2.164 0.899 -1.113", "H 3.613 1.515 -0.105", "H 3.247 -0.039 0.697", "H 3.336 1.461 1.657", "H 0.945 3.603 1.337", "H 1.227 3.646 -0.426", "H -0.382 3.205 0.210", "H -0.612 0.554 1.599", "H 0.168 -0.689 -3.104", "H 1.483 -1.776 -1.384", "H 2.498 -0.095 -2.793", "H -2.324 -2.149 0.016", "H -2.239 -1.051 1.305", "H -1.149 -2.343 1.230", "H -2.778 -2.659 1.566", "H 1.190 -2.478 0.807", "H 0.677 -1.263 1.622", "H -2.476 -0.760 -1.631", "H -1.937 -2.014 -2.376", "H -1.204 0.962 -1.269", "H -2.230 0.813 -0.123"], "saddle 1": ["C -0.300 1.341 -0.834", "Si 0.169 0.792 0.887", "C 0.074 2.040 2.272", "O -0.026 -0.837 1.303", "O 1.882 0.639 0.659", "Si 3.082 0.124 1.655", "F -2.034 0.631 1.208", "N -3.316 -0.345 -0.818", "O 2.459 -0.514 -1.821", "O -1.681 -2.214 -2.193", "O 0.673 -2.450 -0.841", "H -1.195 1.978 -0.829", "H 0.528 1.902 -1.295", "H -0.507 0.469 -1.475", "H -0.746 2.753 2.101", "H -0.121 1.536 3.233", "H 1.015 2.604 2.369", "H -0.958 -0.994 1.528", "H 4.314 0.900 1.363", "H 3.371 -1.316 1.433", "H 2.716 0.318 3.082", "H -2.799 0.062 0.032", "H -4.173 -0.820 -0.517", "H -3.573 0.413 -1.458", "H -2.704 -1.026 -1.326", "H 2.103 -0.001 -2.563", "H 2.257 0.024 -1.022", "H -0.803 -2.306 -1.737", "H -1.470 -1.891 -3.082", "H 0.441 -1.949 -0.024", "H 1.322 -1.864 -1.290"], "intermediate 1": ["C -0.282 1.374 -0.872", "Si 0.012 0.760 0.880", "C 0.110 1.978 2.305", "O -0.065 -0.914 1.228", "O 1.786 0.597 0.663", "Si 3.036 0.443 1.701", "F -1.887 0.683 1.102", "N -3.306 -0.419 -0.886", "O 2.486 -0.456 -1.760", "O -1.606 -2.115 -2.331", "O 0.694 -2.436 -0.931", "H -1.148 2.051 -0.923", "H 0.598 1.896 -1.274", "H -0.493 0.520 -1.538", "H -0.850 2.470 2.517", "H 0.428 1.455 3.224", "H 0.864 2.755 2.099", "H -0.969 -1.186 1.447", "H 4.161 -0.238 1.007", "H 2.678 -0.356 2.904", "H 3.525 1.768 2.172", "H -2.777 0.017 -0.087", "H -4.116 -0.934 -0.526", "H -3.638 0.317 -1.517", "H -2.680 -1.076 -1.417", "H 2.120 0.092 -2.470", "H 2.238 0.011 -0.923", "H -0.754 -2.271 -1.840", "H -1.968 -2.997 -2.502", "H 0.445 -1.952 -0.106", "H 1.355 -1.837 -1.347"], "saddle 2": ["C 0.198 -2.673 1.392", "Si 0.337 -1.841 -0.275", "C 1.970 -1.224 -0.947", "O -1.073 -1.195 -0.921", "O 0.376 0.092 0.911", "Si 1.301 0.448 2.194", "F 0.233 -3.230 -1.251", "N 0.215 2.034 -1.013", "O -0.724 0.351 -3.170", "O -2.174 0.623 0.972", "O -2.205 3.203 0.074", "H 1.122 -2.535 1.976", "H 0.027 -3.755 1.284", "H -0.629 -2.244 1.977", "H 1.828 -0.301 -1.528", "H 2.439 -1.972 -1.604", "H 2.671 -0.991 -0.132", "H -1.561 -0.559 -0.361", "H 1.671 1.896 2.200", "H 2.578 -0.323 2.223", "H 0.606 0.176 3.489", "H 0.361 1.293 -0.268", "H 1.058 2.603 -1.126", "H -0.586 2.629 -0.725", "H -0.019 1.560 -1.907", "H -0.877 -0.305 -2.447", "H -0.055 -0.056 -3.741", "H -1.193 0.457 1.128", "H -2.642 0.228 1.723", "H -2.340 2.300 0.454", "H -2.913 3.310 -0.579"], "the products' complex": ["C -1.246 0.020 2.108", "Si -0.278 -1.494 1.664", "C -1.291 -3.006 1.344", "O 0.737 -1.248 0.406", "O 1.549 1.102 -0.121", "Si 2.546 1.892 0.878", "F 0.661 -1.827 2.974", "N -0.870 2.069 -0.752", "O 1.750 0.656 -2.726", "O 0.078 -1.528 -2.265", "O -2.247 -0.210 -1.720", "H -0.582 0.887 2.259", "H -1.958 0.265 1.305", "H -1.819 -0.144 3.035", "H -1.960 -2.838 0.485", "H -0.647 -3.870 1.115", "H -1.912 -3.257 2.219", "H 1.090 -0.296 0.225", "H 2.813 1.117 2.128", "H 1.984 3.211 1.302", "H 3.874 2.176 0.255", "H -1.440 1.272 -1.119", "H -1.340 2.479 0.061", "H 0.101 1.713 -0.471", "H -0.779 2.786 -1.477", "H 1.772 0.857 -1.745", "H 2.657 0.410 -2.959", "H 0.671 -0.800 -2.568", "H 0.301 -1.597 -1.308", "H -1.450 -0.729 -2.006", "H -2.763 -0.068 -2.527"]}, "run_times": ["search by a learned potential (OrbMol-v2) plus a model of solvation (31 atoms): 696 s on 32 vCPUs (AMD EPYC).", "convergence of saddles, with the descents to their ends, by B3LYP-D4 in C-PCM water, in PySCF, 2 runs (31 atoms): 795 to 1,049 s each on 8 vCPUs (AMD EPYC).", "relaxation of the lowest candidates by B3LYP-D4 in C-PCM water, in PySCF, 3 runs (31 atoms): 449 to 671 s each on 8 vCPUs (AMD EPYC, Intel Xeon).", "vibrations by B3LYP-D4 in C-PCM water, in PySCF, 5 runs (31 atoms): 600 to 1,068 s each on 32 vCPUs (AMD EPYC, Intel Xeon).", "search by a learned potential (OrbMol-v2) plus a model of solvation, 3 runs (12 to 16 atoms): 17 to 397 s each on 16 vCPUs (AMD EPYC, Intel Xeon).", "relaxation of the lowest candidates by B3LYP-D4 in C-PCM water, in PySCF, 5 runs (2 to 16 atoms): 12 to 162 s each on 4 vCPUs (AMD EPYC).", "vibrations by B3LYP-D4 in C-PCM water, in PySCF (16 atoms): 156 s on 16 vCPUs (AMD EPYC).", "vibrations by B3LYP-D4 in C-PCM water, in PySCF, 4 runs (2 to 15 atoms): 7 to 250 s each on 4 vCPUs (AMD EPYC).", "search by a learned potential (OrbMol-v2) plus a model of solvation, 2 runs (2 to 6 atoms): 11 to 18 s each on 4 vCPUs (AMD EPYC).", "def2-TZVPD single points in PySCF, in four functionals in SMD water, and in ωB97M-V also in C-PCM and a vacuum, 10 runs (2 to 31 atoms): 11 to 1,519 s each on 4 vCPUs (AMD EPYC, Intel Xeon)."]}